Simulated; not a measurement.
{"fragment": "CCHCHCHCC", "formula": "C6H3", "covered_by": "N*, 4 in the cell, or 3.9 a nm²", "face": "Ir(111)", "about": "Part of a network of reactions for the thermal atomic layer deposition of Ir on itself. The slab was cut from the crystal at rev-vdW-DF2's lattice (a = 3.859 Å), and is 11.1 Å thick, with its lowest 67% of atoms held. In rev-vdW-DF2's tests of this slab with Cl, CO and an adatom, a finer k-mesh than the energies' moved an energy of adsorption by up to 0.02 eV (1.0%), a wider cell (where the site was the same) by 0.05 eV (2.3%), and more held layers by 0.06 eV (2.9%), where the percentages are of those energies' mean size.", "method": "Plane-wave PAW DFT in our DFT code. rev-vdW-DF2 made the structures and vibrations, from starts that learned potentials proposed, and r²SCAN+rVV10, optB88-vdW and RPBE are single points on those structures. optB88-vdW is close kin to rev-vdW-DF2, so their agreement shows little. RPBE has no dispersion, so it binds large fragments too weakly, to the slab and to each other. A star marks what is adsorbed. Energies are electronic, with no zero-point energy unless they say so. PET-MAD ran with D3 dispersion. The slab is Ir96, with its lowest 64 atoms held, in a cell of 1.03 nm² by 30 Å, with a dipole correction. Its k-mesh is 2×2 shifted for structures and 3×3 shifted for energies, which are extrapolated from a Gaussian smearing of 0.2 eV. Each energy had a search for lower electronic states. rev-vdW-DF2's also tested for a magnet, and the other methods have spin only where it found one. In a bond or a structure the slab's atoms are marked (s) and the layer's (l), and z is from the slab's highest atom under the layer alone. Atoms count as bonded within 1.22 times the sum of their covalent radii plus 0.1 Å, and hollows of different stacking aren't told apart. Wavenumbers are with the slab held still, so by the reduced mass the stretch of a bond to one of its atoms is too low, by up to about half where that atom is much the lighter. The layer is held still too, so the stretch of a heavy atom's bond to one of its light atoms can be several times too low. The layer's copies are spectators, and whatever the equation names is added to them. Every structure has that same count, which stay whole on the slab but are arranged anew, and its energy is taken against the layer alone, as its own search arranged it, which needn't be the lowest way. What is added can squeeze the spectators into the rest of a small cell, which can cost more than on a wide face at this coverage. Only a metal atom that is added, bare or in a complex, may bond to spectators, and not if one of its ligands is their like. Any other bond to one counts as another species, and so as another step. Whether such a layer would form, or last at a process's temperature, isn't tested here.", "the_layer_alone_in_rev-vdW-DF2": {"copies_by_their_bonds": {"N to 3 Ir": 4}}, "known_errors": ["Against 9 binding energies of H, O and small molecules on Ru, Rh and Ir, derived from measurements, the mean absolute error was 0.33 eV (29% of the mean size) in rev-vdW-DF2, 0.49 (43%) in r²SCAN+rVV10, 0.33 (29%) in optB88-vdW and 0.29 (25%) in RPBE. In rev-vdW-DF2, all of them were too strong. RPBE's error is mostly that of NH₃ and two alkanes, which it binds too weakly or not at all. In rev-vdW-DF2, 7 differences between them of over 0.2 eV (0.61 on average) were 25% off, and 100% had the right sign. So rev-vdW-DF2 missed our pass mark (0.2 eV and 25%, with differences under 50% off and 85% right in sign). Trends between faces are barely tested. No measured case had a halogen, a precursor or a large ligand, or was on Mo or a compound.", "That check is of clean faces. Among spectators only two values were checked, water's binding among O on Ru and CO's barrier to burning among O on Rh (with 0.44 of a layer, against the measured 0.5), and the mean absolute error was 0.18 eV (20% of the mean size) in rev-vdW-DF2, 0.33 (37%) in r²SCAN+rVV10, 0.18 (21%) in optB88-vdW and 0.27 (30%) in RPBE. These are too few for a pass.", "A lower arrangement may exist. A fragment that is no step's reactant has seldom had such a start.", "Of 161 random states and tops on covered faces, a search twice as long from another seed found one lower by over 0.1 eV for 29 (18%), by 1.12 eV at most, and only a higher one for 25. It found one for 1 of the 2 that had none.", "In 14 random cases with no spin in the narrower cells, VASP's r²SCAN+rVV10 gave the saddles' heights over their two ends within 0.008 eV of this program's on average (1.0% of their mean size), and 0.04 eV at worst."], "search": "The learned potential PET-MAD relaxed 72 starts, and then 32 changes to the lowest. Some were set aside, as it bonded to a spectator (7 starts); it broke up (2 starts). Another learned potential relaxed the lowest again. DFT relaxed 3 of the proposed structures.", "reaction": "6 CH4(g) → CCHCHCHCC* + 10.5 H2(g)", "its_energy_eV": {"covered": {"rev-vdW-DF2": 7.21, "r²SCAN+rVV10": 7.94, "optB88-vdW": 7.26, "RPBE": 8.96, "range": "1.75 eV, 22% of their mean size (0.73 eV without RPBE)", "signs": "agree"}, "clean": {"rev-vdW-DF2": 6.27, "r²SCAN+rVV10": 6.93, "optB88-vdW": 6.34, "RPBE": 8.01}}, "rise_from_the_clean_face_eV": {"rev-vdW-DF2": 0.94, "r²SCAN+rVV10": 1.01, "optB88-vdW": 0.92, "RPBE": 0.95, "range": "0.09 eV, 9% of their mean size (0.09 eV without RPBE)", "signs": "agree"}, "in_rev-vdW-DF2": {"bonded": "C to 3 Ir (×2); C to 1 Ir", "bonded_on_the_clean_face": "C to 3 Ir (×2); C to 1 Ir", "bonds_to_the_slab_Å": {"C1–Ir(s)": [1.99, 2.0, 2.19], "C2–Ir(s)": [2.09], "C9–Ir(s)": [2.0, 2.03, 2.06]}, "own_bonds_Å": {"C1–C2": 1.36, "C2–C3": 1.35, "C3–H4": 1.09, "C3–C5": 1.42, "C5–H6": 1.09, "C5–C7": 1.38, "C7–H8": 1.09, "C7–C9": 1.42}, "bader_charge_e": -0.53, "bader_charges_e": {"C1": -0.3, "C2": -0.18, "C3": 0.07, "H4": 0.07, "C5": 0.02, "H6": 0.04, "C7": 0.02, "H8": 0.07, "C9": -0.33}, "work_function_eV": {"the_layer_alone": 5.93, "with_it": 4.97}, "wavenumbers_cm-1": "82 187 195 327 353 381 429 445 493 505 566 625 710 820 836 939 962 1077 1161 1192 1334 1421 1456 1664 3063 3071 3096", "to_the_nearest_spectators_Å": ["C9–N(l) 2.93", "H8–N(l) 3.71", "C1–N(l) 3.89"], "structure_Å": "C1 0.00 0.00 1.33; C2 -0.06 -1.05 2.19; C3 -0.13 -1.54 3.45; H4 -0.14 -0.82 4.28; C5 -0.19 -2.93 3.73; H6 -0.26 -3.24 4.78; C7 -0.17 -3.90 2.76; H8 -0.19 -4.96 3.05; C9 -0.10 -3.64 1.37; Ir(s) -0.06 -1.92 0.29; Ir(s) -1.36 0.57 -0.02; Ir(s) 1.37 0.48 -0.02; Ir(s) 1.36 -4.29 0.07; Ir(s) -1.38 -4.26 -0.04; N(l) 2.81 -3.39 1.15; N(l) -0.11 -8.13 1.14; N(l) 1.34 3.65 1.11"}, "run_times": ["a search for a fragment's layers with the learned potential PET-MAD (116 atoms): 1,474 s on 16 vCPUs (AMD EPYC).", "anneals by molecular dynamics, and relaxations with a learned potential, and not DFT (100 atoms): 90 s on one shared H100.", "relaxations with a learned potential, and not DFT, 2 runs (100 to 109 atoms): 1 to 2 s each on one shared H100.", "rev-vdW-DF2 relaxation of a slab in our DFT code, 8 runs (100 to 109 atoms): 60 to 657 s each on 16 vCPUs (AMD EPYC, Intel Xeon).", "rev-vdW-DF2 single point on a slab in our DFT code, with a search for lower electronic states, 4 runs (100 to 109 atoms): 46 to 543 s each on 16 vCPUs (AMD EPYC).", "a search for a fragment's poses with the learned potential PET-MAD (105 atoms): 413 s on 16 vCPUs (AMD EPYC).", "a search for a fragment's poses among spectators with the learned potential PET-MAD (109 atoms): 342 s on 16 vCPUs (AMD EPYC).", "r²SCAN+rVV10 single point on a slab in our DFT code, with a search for lower electronic states, 2 runs (100 to 109 atoms): 276 to 398 s each on 16 vCPUs (AMD EPYC).", "optB88-vdW single point on a slab in our DFT code, with a search for lower electronic states, 2 runs (100 to 109 atoms): 94 to 189 s each on 16 vCPUs (AMD EPYC, Intel Xeon).", "RPBE single point on a slab in our DFT code, with a search for lower electronic states, 2 runs (100 to 109 atoms): 63 to 135 s each on 16 vCPUs (AMD EPYC, Intel Xeon).", "rev-vdW-DF2 force constants of an adsorbate by finite differences in our DFT code, 2 runs (109 atoms): 664 to 1,370 s each on 16 vCPUs (AMD EPYC, Intel Xeon)."]}